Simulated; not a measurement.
{"material": "amorphous SiO₂/largely crystalline HfO₂ with an oxide layer of 75% Na and 25% In", "family": "dipole layers between amorphous silica and largely crystalline hafnia", "design": {"dopant": "In", "codopant": "Na", "share": 75}, "added_cations_1e14_per_cm2": {"In": 1.81, "Na": 5.44}, "method": "Learned potentials made this structure. NEP89 quenched the two films, and PET-MAD relaxed them, and then, with every mass set to 25 u, melted the middle of the stack at 5000 K, held it at 3200 K for 4.5 ps, cooled it to 1400 K in 9 ps and then to 100 K, and relaxed it. r²SCAN at 500 eV (PAW, Γ point, dipole correction) then relaxed it for up to 12 steps, towards 0.12 eV/Å. Atoms tagged 0 stayed where the potentials put them, and those tagged 2 moved as one body. The undoped stacks' and crystalline oxides' values were calculated beforehand in the DFT code, with the same PAW files. A threshold shift is the vacuum step of a blank, which is the same stack with a layer of HfO₂, less this stack's.", "check_against_measurements": "This method missed its check: for six elements, differences between mean shifts were 0.32 V off, where 0.25 was allowed and predicting no change gives 0.44. That supports a large change's direction, and not its size. The other quantities are unchecked. No measured shift was compared for In. No measured shift was compared for Na.", "limits": "There is no silicon channel, gate metal or fixed charge, and the layer was put at the interface by hand. The potentials have no explicit long-range electrostatics. PET-MAD's energies favour large dipoles more than r²SCAN's do, so it probably exaggerates differences between layers. The slab's free faces can set its gap. The melt's height is fixed by an assumed volume for each oxide, which the added thickness mostly repeats.", "note": "This is one small glass. Its step scatters from glass to glass by 0.6 to 1.2 V, depending on the layer, so only the mean of many is a prediction. A state's shares are as the DFT code divides it among the atoms, and another division would give other shares.", "zero_of_the_shifts": "The blank only adds HfO₂ to HfO₂, which should shift nothing, yet its vacuum step lies 0.26 ± 0.05 V from that of the stack with no layer, for an unknown cause. So the zero of these shifts is unsure by about that much, and those from the blank were mostly more negative than the measured ones.", "threshold_shift_of_all_cells_V": {"mean": -1.382, "standard_error": 0.087, "cells": 126, "mean_from_the_stack_with_no_layer": -1.115}, "r2SCAN": {"vacuum_step_hafnia_less_silica_eV": 0.359, "slab_gap_eV": 2.986, "highest_filled_state_shares": {"Si": 0.0, "O": 0.95, "Hf": 0.03, "Na": 0.02, "In": 0.0}, "lowest_empty_state_shares": {"Si": 0.03, "O": 0.55, "Hf": 0.05, "Na": 0.05, "In": 0.32}, "threshold_shift_V": -1.96, "largest_force_left_eV_per_angstrom": 0.099, "dopants": {"In": {"effective_coordination_number": 3.9, "oxygen_bond_angstrom": 2.074, "share_of_its_oxygens_on_Si": 0.14, "share_of_its_oxygens_on_Hf": 0.86}, "Na": {"effective_coordination_number": 4.49, "oxygen_bond_angstrom": 2.4, "share_of_its_oxygens_on_Si": 0.5, "share_of_its_oxygens_on_Hf": 0.54}}, "Si_O_Si_bridges": 46, "oxygens_on_one_Si": 4, "O_O_bonds": 0}, "structure_from_the_learned_potentials": {"cell_angstrom": [10.5, 10.5, 28.0], "elements": "Si Si Si Si O Si O O O O O O O O Si O Si O O O O Si Si O Si O Si Si O Si O Si O O Si O O Si Si O Si O O O Si O Si O O O O O O O O Si O O O Si O O O O O O Si O O O Si O O O O Hf Hf Hf O O Hf O Hf O Hf O O Hf O O Hf Hf O O Hf Hf O O Hf Hf O O O O Hf O O Hf O Hf O O Hf O O O O O O O Hf O O O O Hf Hf O O O O O Hf Hf O O O O O O O O Hf Hf O Na O Na In Na Na O Na In O Na O O", "tags": "10110101010010101001100110010000001010010001110011011111001011010101111012222222211112211112212111111122111221212121221211121121221112221212222211111111111111", "positions_angstrom": [[3.866, 0.145, 11.436], [0.029, 0.477, 6.106], [5.0, 2.845, 12.043], [1.386, 1.029, 9.756], [0.359, 4.674, 5.467], [9.48, 2.591, 10.885], [9.82, 3.483, 7.489], [8.916, 1.214, 11.564], [0.684, 6.24, 7.677], [6.963, 9.961, 11.994], [0.181, 1.954, 5.455], [3.672, 9.9, 7.758], [10.044, 7.541, 9.85], [10.15, 7.222, 5.478], [4.513, 3.965, 9.396], [7.643, 7.976, 5.556], [10.389, 6.057, 9.111], [6.54, 6.491, 7.354], [8.519, 3.264, 5.186], [4.718, 10.31, 10.088], [1.296, 8.03, 11.849], [5.299, 6.483, 8.366], [2.772, 0.63, 7.157], [6.254, 3.144, 12.987], [8.322, 10.196, 11.287], [7.267, 3.893, 7.408], [9.726, 9.904, 8.627], [2.851, 4.938, 11.588], [4.418, 3.445, 7.857], [9.18, 8.419, 5.982], [9.658, 9.838, 5.307], [4.358, 3.107, 6.287], [4.987, 6.878, 5.275], [2.139, 1.494, 8.385], [10.414, 4.988, 12.633], [1.559, 10.446, 6.315], [4.16, 8.655, 15.373], [0.732, 6.16, 6.047], [6.57, 6.749, 5.766], [5.358, 8.024, 8.917], [3.713, 6.039, 5.938], [9.44, 8.628, 7.602], [3.912, 6.239, 7.542], [5.205, 2.904, 10.41], [4.18, 9.154, 9.098], [3.4, 6.498, 11.713], [8.556, 4.02, 8.363], [9.779, 0.637, 7.551], [4.546, 1.279, 12.37], [7.484, 3.585, 15.655], [2.232, 6.563, 5.545], [0.397, 2.195, 10.212], [5.469, 5.321, 9.447], [9.44, 9.093, 11.891], [8.47, 3.154, 9.732], [10.26, 7.756, 11.462], [7.074, 5.351, 5.115], [8.817, 5.601, 8.686], [9.646, 3.632, 12.116], [9.993, 3.36, 5.878], [0.519, 5.163, 10.217], [2.429, 0.739, 10.953], [3.708, 4.437, 5.59], [0.595, 10.111, 9.473], [3.584, 1.677, 6.198], [1.537, 4.877, 12.528], [7.146, 3.866, 5.784], [3.088, 4.416, 10.044], [2.972, 8.326, 9.806], [8.446, 9.941, 9.632], [2.828, 7.985, 11.397], [5.812, 2.971, 5.553], [2.583, 3.048, 17.48], [0.701, 6.59, 22.832], [7.704, 6.589, 22.825], [4.204, 10.471, 21.354], [5.953, 2.635, 22.455], [7.704, 10.473, 21.356], [5.953, 4.106, 21.062], [9.456, 6.634, 20.869], [9.453, 2.635, 22.461], [5.943, 0.203, 17.206], [4.27, 9.514, 17.192], [7.731, 0.186, 19.184], [9.329, 6.541, 15.29], [5.955, 6.633, 20.869], [9.454, 4.106, 21.071], [4.156, 4.483, 17.25], [0.19, 7.751, 14.837], [4.197, 5.506, 19.139], [7.743, 9.467, 17.339], [7.704, 5.22, 21.352], [7.7, 3.783, 22.882], [0.659, 5.41, 19.262], [0.704, 5.222, 21.357], [7.81, 4.131, 17.502], [4.196, 0.475, 19.204], [7.734, 8.047, 19.033], [0.796, 4.093, 17.739], [2.307, 1.309, 18.702], [0.712, 2.671, 19.113], [5.327, 2.967, 17.778], [2.45, 1.386, 20.872], [2.452, 9.359, 21.071], [9.516, 1.454, 18.663], [0.681, 0.2, 19.219], [9.722, 6.445, 12.263], [0.702, 10.473, 21.358], [5.955, 1.383, 20.872], [6.056, 6.826, 18.725], [2.45, 6.637, 20.874], [9.706, 2.965, 17.14], [4.204, 5.221, 21.353], [2.281, 5.644, 17.177], [4.205, 6.588, 22.827], [7.769, 2.658, 18.827], [9.452, 9.357, 21.066], [4.204, 3.78, 22.88], [2.564, 0.042, 17.151], [5.954, 9.355, 21.065], [6.048, 1.454, 18.777], [9.304, 0.23, 17.085], [7.446, 9.524, 15.231], [0.703, 1.34, 22.832], [7.777, 5.495, 19.196], [9.419, 6.932, 18.701], [2.453, 2.635, 22.458], [9.55, 5.457, 17.123], [7.702, 9.031, 22.882], [0.7, 9.033, 22.883], [0.706, 7.893, 18.581], [8.966, 7.868, 16.882], [2.347, 6.849, 18.813], [2.452, 7.885, 22.459], [4.204, 9.03, 22.881], [0.704, 3.783, 22.885], [10.116, 4.929, 14.253], [7.704, 1.34, 22.831], [3.917, 8.072, 18.551], [4.203, 1.338, 22.826], [2.454, 4.107, 21.068], [9.453, 1.386, 20.875], [5.954, 7.883, 22.455], [9.452, 7.884, 22.455], [6.131, 5.432, 17.284], [2.497, 6.74, 14.926], [4.337, 4.957, 15.321], [0.593, 9.32, 16.868], [6.072, 8.013, 15.027], [7.778, 7.706, 9.154], [6.407, 0.653, 13.813], [6.045, 8.132, 17.174], [9.413, 9.52, 14.169], [6.163, 4.586, 14.498], [7.303, 6.438, 14.513], [9.374, 2.865, 14.813], [3.619, 9.199, 12.176], [3.871, 3.957, 12.413]]}, "structure_after_r2SCAN": {"cell_angstrom": [10.5, 10.5, 28.0], "elements": "Si Si Si Si O Si O O O O O O O O Si O Si O O O O Si Si O Si O Si Si O Si O Si O O Si O O Si Si O Si O O O Si O Si O O O O O O O O Si O O O Si O O O O O O Si O O O Si O O O O Hf Hf Hf O O Hf O Hf O Hf O O Hf O O Hf Hf O O Hf Hf O O Hf Hf O O O O Hf O O Hf O Hf O O Hf O O O O O O O Hf O O O O Hf Hf O O O O O Hf Hf O O O O O O O O Hf Hf O Na O Na In Na Na O Na In O Na O O", "tags": "10110101010010101001100110010000001010010001110011011111001011010101111012222222211112211112212111111122111221212121221211121121221112221212222211111111111111", "positions_angstrom": [[3.925, 0.184, 11.413], [0.029, 0.477, 6.106], [5.184, 2.828, 11.937], [1.396, 0.988, 9.747], [0.359, 4.674, 5.467], [9.411, 2.514, 10.846], [9.82, 3.483, 7.489], [8.796, 1.191, 11.576], [0.684, 6.24, 7.677], [6.946, 9.765, 11.965], [0.181, 1.954, 5.455], [3.672, 9.9, 7.758], [10.082, 7.554, 9.834], [10.15, 7.222, 5.478], [4.568, 3.965, 9.368], [7.643, 7.976, 5.556], [10.368, 6.074, 9.116], [6.54, 6.491, 7.354], [8.519, 3.264, 5.186], [4.756, 10.344, 10.05], [1.385, 8.028, 11.749], [5.299, 6.483, 8.366], [2.772, 0.63, 7.157], [6.523, 3.119, 12.727], [8.312, 10.131, 11.318], [7.267, 3.893, 7.408], [9.726, 9.904, 8.627], [3.083, 4.971, 11.564], [4.418, 3.445, 7.857], [9.18, 8.419, 5.982], [9.658, 9.838, 5.307], [4.358, 3.107, 6.287], [4.987, 6.878, 5.275], [2.139, 1.494, 8.385], [10.573, 4.968, 12.296], [1.559, 10.446, 6.315], [4.525, 8.668, 14.898], [0.732, 6.16, 6.047], [6.57, 6.749, 5.766], [5.393, 8.035, 8.891], [3.713, 6.039, 5.938], [9.44, 8.628, 7.602], [3.912, 6.239, 7.542], [5.26, 2.845, 10.292], [4.224, 9.171, 9.085], [3.562, 6.55, 11.715], [8.556, 4.02, 8.363], [9.779, 0.637, 7.551], [4.634, 1.313, 12.319], [7.758, 3.437, 15.251], [2.232, 6.563, 5.545], [0.315, 2.078, 10.17], [5.525, 5.323, 9.436], [9.541, 9.148, 11.883], [8.427, 3.115, 9.692], [10.335, 7.807, 11.447], [7.074, 5.351, 5.115], [8.817, 5.601, 8.686], [9.696, 3.592, 11.999], [9.993, 3.36, 5.878], [0.37, 5.138, 10.283], [2.464, 0.759, 10.934], [3.708, 4.437, 5.59], [0.632, 10.063, 9.426], [3.584, 1.677, 6.198], [1.706, 4.833, 12.333], [7.146, 3.866, 5.784], [3.162, 4.478, 10.001], [3.04, 8.316, 9.781], [8.464, 9.93, 9.645], [2.927, 8.01, 11.379], [5.812, 2.971, 5.553], [2.948, 2.963, 17.037], [1.052, 6.488, 22.365], [8.055, 6.487, 22.358], [4.555, 10.369, 20.887], [6.304, 2.533, 21.988], [8.054, 10.37, 20.889], [6.304, 4.004, 20.595], [9.806, 6.532, 20.402], [9.803, 2.533, 21.994], [6.299, 0.177, 16.704], [4.641, 9.461, 16.734], [8.082, 0.093, 18.71], [9.68, 6.559, 14.844], [6.306, 6.531, 20.402], [9.805, 4.004, 20.604], [4.481, 4.396, 16.823], [0.622, 7.718, 14.488], [4.542, 5.415, 18.676], [8.1, 9.392, 16.919], [8.055, 5.118, 20.885], [8.05, 3.681, 22.415], [1.006, 5.299, 18.796], [1.055, 5.12, 20.89], [8.148, 4.039, 17.079], [4.559, 0.362, 18.725], [8.063, 7.949, 18.59], [1.138, 4.013, 17.263], [2.667, 1.225, 18.241], [1.067, 2.58, 18.63], [5.708, 2.93, 17.383], [2.801, 1.284, 20.405], [2.803, 9.257, 20.604], [9.879, 1.375, 18.2], [1.047, 0.108, 18.742], [9.811, 6.481, 12.215], [1.052, 10.371, 20.891], [6.306, 1.281, 20.405], [6.386, 6.766, 18.237], [2.8, 6.535, 20.407], [10.033, 2.895, 16.699], [4.554, 5.119, 20.886], [2.611, 5.56, 16.725], [4.556, 6.486, 22.361], [8.131, 2.559, 18.391], [9.803, 9.255, 20.599], [4.555, 3.678, 22.413], [2.928, -0.016, 16.674], [6.305, 9.253, 20.598], [6.405, 1.377, 18.322], [9.694, 0.153, 16.608], [7.897, 9.53, 14.814], [1.054, 1.238, 22.366], [8.108, 5.399, 18.734], [9.758, 6.826, 18.258], [2.804, 2.532, 21.991], [9.866, 5.397, 16.666], [8.053, 8.929, 22.415], [1.051, 8.93, 22.416], [1.051, 7.785, 18.198], [9.346, 7.827, 16.471], [2.694, 6.752, 18.364], [2.803, 7.783, 21.992], [4.555, 8.928, 22.415], [1.054, 3.681, 22.418], [10.381, 4.872, 13.96], [8.054, 1.238, 22.364], [4.272, 7.962, 18.048], [4.553, 1.236, 22.36], [2.804, 4.005, 20.602], [9.804, 1.284, 20.408], [6.305, 7.781, 21.988], [9.803, 7.782, 21.988], [6.484, 5.378, 16.795], [2.858, 6.721, 14.632], [4.635, 4.911, 14.917], [1.001, 9.259, 16.599], [6.456, 8.147, 14.45], [7.767, 7.709, 9.226], [6.769, 0.87, 13.844], [6.414, 8.091, 16.679], [10.027, 9.716, 14.275], [6.523, 4.65, 14.223], [7.614, 6.466, 14.092], [9.665, 2.817, 14.407], [3.673, 9.243, 12.138], [4.126, 4.0, 12.319]]}, "run_times": ["melt and quench of 2 cells with the learned potential PET-MAD, 64 runs (158 atoms): 2,750 to 7,012 s each on 4 vCPUs (AMD EPYC, Intel Xeon).", "r²SCAN relaxation, 126 runs (158 atoms): 117 to 786 s each on 16 vCPUs (AMD EPYC, Intel Xeon).", "HSE06 single point, 4 runs (158 atoms): 365 to 646 s each on 16 vCPUs (AMD EPYC)."]}